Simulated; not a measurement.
{"formula": "ScCoPtAl", "space_group": "F-43m", "property": "altermagnetism and spin splitting", "method": {"name": "r²SCAN", "program": "dft", "known_error": "Its classing of a given order agreed with a second analysis for all 137 antiferromagnets in our tests, so it is as sure as the calculated order and structure."}, "notes": ["The values leave out spin–orbit coupling.", "The remaining notes are on the crystal's structure and ground state.", "r²SCAN puts the magnetic metals Cr, Fe and Co too low in energy beside many of their compounds, so one that has been made can seem unstable, most of all where that element is among its competing phases.", "r²SCAN can give a metal moments that are too large, or that the real one lacks, and can choose the wrong order."], "structure": {"cell": {"a": 6.199}, "sites": [["Sc", "4a", 0, 0, 0], ["Co", "4c", 0.25, 0.25, 0.25], ["Pt", "4d", 0.75, 0.75, 0.75], ["Al", "4b", 0.5, 0.5, 0.5]], "relaxed_in": "r²SCAN", "starting_structure": "a calculated one from the Open Quantum Materials Database"}, "values": {"is_altermagnet": false, "largest_spin_moment_within_a_sphere_μB": 1.53}, "ground_state": {"method": "r²SCAN", "program": "dft", "energy_above_hull_meV_per_atom": 27, "magnetic_order": "antiferromagnetic"}, "notes_on_the_results": {"notes": ["In the calculated order, spins are opposed in 2/3 of the Co–Co pairs at 4.38 Å and in none at 6.20 Å. The real crystal's pattern can be another.", "It isn't an altermagnet, since a translation takes one spin's atoms to the other's, which makes the two spins' bands the same at every k-point. None of the orders that were searched is one."]}}